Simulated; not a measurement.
{"formula": "GaBr2", "space_group": "Pnna", "property": "dielectric response", "method": {"name": "r²SCAN perturbation theory for the field, and r²SCAN+rVV10 finite displacements for the vibrations, at 0 K", "program": "dft", "known_error": "In our tests against measurements, in r²SCAN, electronic permittivities of main-group and closed-shell compounds were typically 4% too high (65 crystals), and static ones under 20 were 4% off (85, mostly measured at room temperature)."}, "notes": ["The indices and the reflectance, at normal incidence, hold well below the gap and above the vibrations, and the polarisability is by Clausius and Mossotti's relation. A single permittivity is a mean over directions, and the single index and the reflectance follow from the mean electronic permittivity. The principal indices are listed lowest first, and the birefringence is their spread.", "Tensors have x along a and y in the plane of a and b, and a Born tensor is that of the atom at its site's listed position, with a row for each direction of the field. An element's sites are numbered in the structure's order.", "The listed frequencies are harmonic, at Γ and transverse, with each degenerate set given once. Stability away from Γ wasn't calculated.", "The remaining notes are on the crystal's structure and ground state.", "The gap of a halide in r²SCAN+rVV10 is typically 25 to 35% too narrow, by our tests."], "caution": "Some of these results are doubtful; see the notes after them.", "structure": {"cell": {"a": 7.51, "b": 9.819, "c": 9.962}, "sites": [["Ga", "4c", 0.25, 0, 0.1808], ["Ga", "4d", 0.6422, 0.25, 0.25], ["Br", "8e", 0.0013, 0.0458, 0.3153], ["Br", "8e", 0.1635, 0.6859, 0.4512]], "relaxed_in": "r²SCAN+rVV10", "starting_structure": "a calculated one from the Materials Project"}, "values": {"static_permittivity": 17.4, "electronic_permittivity": 4.01, "ionic_permittivity": 13.4, "refractive_index": 2.0, "principal_refractive_indices": [1.958, 1.995, 2.052], "birefringence": 0.093, "reflectance_below_the_gap": 0.111, "electronic_polarisability_Å3_per_formula_unit": 11.0, "static_permittivity_tensor": [[16.0, 0, 0], [0, 20.6, 0], [0, 0, 15.7]], "electronic_permittivity_tensor": [[4.21, 0, 0], [0, 3.98, 0], [0, 0, 3.84]], "born_charges_e": [{"site": "Ga1", "mean": 2.55, "tensor": [[2.96, 0.29, 0], [0.4, 2.54, 0], [0, 0, 2.14]]}, {"site": "Ga2", "mean": 2.14, "tensor": [[2.37, 0, 0], [0, 2.18, 0.25], [0, 0.38, 1.88]]}, {"site": "Br1", "mean": -1.18, "tensor": [[-1.61, 0.11, 0.53], [0.05, -1.21, -0.22], [0.47, -0.17, -0.71]]}, {"site": "Br2", "mean": -1.17, "tensor": [[-1.06, 0.33, -0.39], [0.35, -1.15, -0.38], [-0.32, -0.37, -1.3]]}], "infrared_active_frequencies_cm-1": [29, 36, 41, 43, 44, 49, 54, 54, 55, 60, 66, 69, 73, 87, 89, 95, 104, 109, 109, 206, 255, 263, 264, 277, 283], "permittivity_that_each_adds": [2.48, 3.49, 0.98, 0.27, 0.33, 0.3, 0.96, 2.21, 0.06, 0.5, 0.0, 0.75, 0.03, 0.08, 0.08, 0.05, 0.15, 0.07, 0.1, 0.0, 0.1, 0.17, 0.14, 0.06, 0.05], "other_optical_frequencies_cm-1": [20, 26, 30, 34, 37, 39, 42, 43, 47, 47, 50, 50, 52, 59, 60, 60, 62, 63, 66, 69, 73, 74, 78, 79, 92, 93, 94, 97, 101, 104, 106, 108, 109, 117, 203, 204, 205, 257, 257, 263, 265, 275, 276, 283], "highest_polar_longitudinal_frequency_cm-1": 294}, "ground_state": {"method": "r²SCAN+rVV10", "program": "dft", "energy_above_hull_meV_per_atom": 21, "magnetic_order": "none"}, "notes_on_the_results": {"notes": ["Of the 13.4 that the ions add to the mean permittivity, 3.49 comes from the vibration at 36 cm⁻¹ (kinetic energy 88% Ga and 12% Br), 2.48 from that at 29 cm⁻¹ (68% Br and 32% Ga) and 2.21 from that at 54 cm⁻¹ (54% Br and 46% Ga). The polar vibrations' mean frequency, weighted by what each adds and taken over inverse squares, is 41 cm⁻¹.", "The lowest optical vibration's kinetic energy is 56% Br and 44% Ga, and the highest one's 64% Ga and 36% Br.", "The lowest vibration at Γ, at 20 cm⁻¹, is too near zero to tell whether the crystal would distort.", "The structure's symmetry forbids piezoelectricity.", "The remaining notes are on the crystal's structure and ground state.", "The crystal lies 21 meV per atom above another structure of this formula, one from Alexandria in space group C2/m."]}, "run_times": {"this_property": ["r²SCAN+rVV10 finite-difference Γ-point phonons with their ground state (24 atoms, 3×3×3 k-mesh): 2.3 min on 16 vCPUs (AMD EPYC).", "r²SCAN DFPT permittivity and Born charges with their ground state (24 atoms, 3×3×3 k-mesh, further k-points of its own for the field's response): 22 s on 16 vCPUs (AMD EPYC).", "Together these used 43 vCPU-minutes."]}}